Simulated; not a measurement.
{"formula": "ZrNi4Au", "space_group": "F-43m", "property": "plasma frequency and Fermi velocity", "method": {"name": "r²SCAN", "program": "The DFT code and BoltzTraP2 26.3.1", "known_error": "In our tests on 28 metals, its plasma frequencies missed the measured ones by 13% in the median and were mostly too high, most of all in the magnets Fe and FeSn, at 1.7 and 2.6 times the measured."}, "notes": ["BoltzTraP2 interpolated the bands from 104 irreducible k-points. The sums over the Fermi surface are at 300 K, without spin–orbit coupling. The plasma frequency is Drude's, unscreened. All electrons are taken to have one mean free path λ, which isn't calculated. Correlations that make electrons heavier are left out.", "These are the figures of the magnetic order that is given, and can change much with that order."], "caution": "The crystal's structure or ground state is in some doubt; see the notes after the results.", "values": {"plasma_frequency_eV": 3.32, "rms_fermi_velocity_1e5_m_per_s": 3.52, "resistivity_times_mean_free_path_1e-16_ohm_m2": 16.6, "spin_polarisation_of_current_percent": -37}, "structure": {"cell": {"a": 6.779}, "sites": [["Zr", "4a", 0, 0, 0], ["Ni", "16e", 0.6244, 0.6244, 0.6244], ["Au", "4c", 0.25, 0.25, 0.25]], "relaxed_in": "r²SCAN", "starting_structure": "a calculated one, made by putting other elements into a structure from the Materials Project or the Crystallography Open Database and relaxing it with the learned potential PET-OMat"}, "ground_state": {"method": "r²SCAN", "program": "dft", "energy_above_hull_meV_per_atom": 0, "magnetic_order": "ferromagnetic", "kind_of_order_is_decided_in_this_method": false}, "notes_on_the_results": {"notes": ["The mean plasma frequency is 1.86 eV for the majority spin and 2.75 eV for the minority spin, which add in squares. In these sums the two spins have 0.15 and 0.29 states per eV and atom, with root-mean-square velocities of 3.35 and 3.61 × 10⁵ m/s. With one relaxation time, the current's spin polarisation is 37%, in favour of the minority spin.", "The remaining notes are on the crystal's structure and ground state.", "The magnetic order is undecided, since the lowest states are too close to rank with confidence. DFT often gives a metal weak moments that the real one lacks, so this one's may not be real."]}, "run_times": {"this_property": ["r²SCAN single point with band energies, 2 runs (6 atoms, 11×11×11 k-mesh, spin-polarised): 26 s (bands at 45 k-points) and 34 s (bands at 104 k-points) on 4 vCPUs (AMD EPYC).", "r²SCAN single point with band energies (6 atoms, 11×11×11 k-mesh, bands at 320 k-points, spin-polarised): 20 s on 16 vCPUs (AMD EPYC).", "BoltzTraP2, band interpolation and Boltzmann transport, 2 runs (6 atoms, 13 bands): 7 s (45 irreducible k-points) and 8 s (104 irreducible k-points) on 4 vCPUs (AMD EPYC).", "Together these used 10 vCPU-minutes."]}}